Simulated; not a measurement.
{"formula": "C14H18N4O2", "space_group": "P-1", "property": "electric field gradients and quadrupole couplings", "method": {"name": "r²SCAN+rVV10", "program": "dft", "known_error": "In our tests on 74 crystals, 83 quadrupole couplings of various elements lay typically 10% from the measured ones, and within 25% four times in five, though small ones can be far off."}, "notes": ["The gradients are for atoms at rest. Vzz is the tensor's principal value of largest size. A coupling is the size of eQVzz/h, for the isotope's tabulated quadrupole moment Q (Stone, IAEA, INDC(NDS)-0833, 2021). A site's number counts its element's sites in the structure's order.", "Our tests had no ²H, and no ¹⁴N in a molecule. Where water or a CH₃, NH₃ or NH₄ group turns, a measured coupling is an average, and can be far smaller."], "caution": "Some of these results are doubtful; see the notes after them.", "structure": {"cell": {"a": 6.123, "b": 9.952, "c": 11.974, "alpha": 107.28, "beta": 102.05, "gamma": 100.8}, "sites": [["C", "2i", 0.0585, 0.4347, 0.3269], ["C", "2i", 0.0221, 0.1055, 0.8642], ["C", "2i", 0.0275, 0.7019, 0.669], ["C", "2i", 0.0744, 0.4661, 0.65], ["C", "2i", 0.1433, 0.7216, 0.2044], ["C", "2i", 0.1592, 0.7659, 0.3395], ["C", "2i", 0.1541, 0.3598, 0.9876], ["C", "2i", 0.2271, 0.2805, 0.617], ["C", "2i", 0.2411, 0.7358, 0.6439], ["C", "2i", 0.2449, 0.0774, 0.9248], ["C", "2i", 0.2915, 0.5021, 0.6269], ["C", "2i", 0.3553, 0.1883, 0.0537], ["C", "2i", 0.3842, 0.3425, 0.0505], ["C", "2i", 0.3778, 0.6393, 0.6232], ["H", "2i", 0.0498, 0.9699, 0.2297], ["H", "2i", 0.0683, 0.2166, 0.3166], ["H", "2i", 0.0305, 0.3471, 0.0422], ["H", "2i", 0.1093, 0.9143, 0.0871], ["H", "2i", 0.1349, 0.6055, 0.1698], ["H", "2i", 0.1584, 0.8797, 0.3777], ["H", "2i", 0.2254, 0.4656, 0.3111], ["H", "2i", 0.1758, 0.469, 0.9824], ["H", "2i", 0.2071, 0.9658, 0.9256], ["H", "2i", 0.2397, 0.1708, 0.6074], ["H", "2i", 0.3046, 0.7814, 0.194], ["H", "2i", 0.2437, 0.1715, 0.1119], ["H", "2i", 0.3185, 0.7509, 0.3891], ["H", "2i", 0.3662, 0.0853, 0.8699], ["H", "2i", 0.4528, 0.4246, 0.1422], ["H", "2i", 0.4643, 0.3314, 0.4012], ["H", "2i", 0.5076, 0.363, -0.0009], ["H", "2i", 0.522, 0.1731, 0.0943], ["O", "2i", 0.1809, 0.9507, 0.6255], ["O", "2i", 0.4759, 0.0813, 0.3643], ["N", "2i", 0.0369, 0.3228, 0.641], ["N", "2i", 0.0624, 0.2546, 0.864], ["N", "2i", 0.3211, 0.8775, 0.635], ["N", "2i", 0.3829, 0.3832, 0.6071]], "relaxed_in": "r²SCAN+rVV10", "starting_structure": "a measured one from the Crystallography Open Database"}, "values": {"sites": {"C1": {"Vzz_1e21_V_per_m2": 2.44, "asymmetry": 0.35}, "C2": {"Vzz_1e21_V_per_m2": 2.13, "asymmetry": 0.34}, "C3": {"Vzz_1e21_V_per_m2": 2.59, "asymmetry": 0.36}, "C4": {"Vzz_1e21_V_per_m2": -2.67, "asymmetry": 0.23}, "C5": {"Vzz_1e21_V_per_m2": 1.8, "asymmetry": 0.57}, "C6": {"Vzz_1e21_V_per_m2": 3.72, "asymmetry": 0.22}, "C7": {"Vzz_1e21_V_per_m2": 1.97, "asymmetry": 0.3}, "C8": {"Vzz_1e21_V_per_m2": -2.99, "asymmetry": 0.43}, "C9": {"Vzz_1e21_V_per_m2": 2.71, "asymmetry": 0.94}, "C10": {"Vzz_1e21_V_per_m2": -0.36, "asymmetry": 0.41}, "C11": {"Vzz_1e21_V_per_m2": -1.89, "asymmetry": 0.69}, "C12": {"Vzz_1e21_V_per_m2": -0.38, "asymmetry": 0.16}, "C13": {"Vzz_1e21_V_per_m2": -0.42, "asymmetry": 0.49}, "C14": {"Vzz_1e21_V_per_m2": 3.04, "asymmetry": 0.24}, "H1": {"Vzz_1e21_V_per_m2": 2.73, "asymmetry": 0.08, "isotope": "2H", "quadrupole_coupling_size_MHz": 0.188, "highest_NQR_line_MHz": 0.145}, "H2": {"Vzz_1e21_V_per_m2": 2.88, "asymmetry": 0.06, "isotope": "2H", "quadrupole_coupling_size_MHz": 0.199, "highest_NQR_line_MHz": 0.152}, "H3": {"Vzz_1e21_V_per_m2": 2.45, "asymmetry": 0.04, "isotope": "2H", "quadrupole_coupling_size_MHz": 0.17, "highest_NQR_line_MHz": 0.129}, "H4": {"Vzz_1e21_V_per_m2": 2.51, "asymmetry": 0.06, "isotope": "2H", "quadrupole_coupling_size_MHz": 0.174, "highest_NQR_line_MHz": 0.133}, "H5": {"Vzz_1e21_V_per_m2": 2.71, "asymmetry": 0.05, "isotope": "2H", "quadrupole_coupling_size_MHz": 0.187, "highest_NQR_line_MHz": 0.143}, "H6": {"Vzz_1e21_V_per_m2": 2.71, "asymmetry": 0.07, "isotope": "2H", "quadrupole_coupling_size_MHz": 0.187, "highest_NQR_line_MHz": 0.143}, "H7": {"Vzz_1e21_V_per_m2": 2.81, "asymmetry": 0.08, "isotope": "2H", "quadrupole_coupling_size_MHz": 0.194, "highest_NQR_line_MHz": 0.15}, "H8": {"Vzz_1e21_V_per_m2": 2.74, "asymmetry": 0.05, "isotope": "2H", "quadrupole_coupling_size_MHz": 0.189, "highest_NQR_line_MHz": 0.144}, "H9": {"Vzz_1e21_V_per_m2": 2.76, "asymmetry": 0.02, "isotope": "2H", "quadrupole_coupling_size_MHz": 0.191, "highest_NQR_line_MHz": 0.144}, "H10": {"Vzz_1e21_V_per_m2": 2.71, "asymmetry": 0.1, "isotope": "2H", "quadrupole_coupling_size_MHz": 0.187, "highest_NQR_line_MHz": 0.145}, "H11": {"Vzz_1e21_V_per_m2": 2.56, "asymmetry": 0.06, "isotope": "2H", "quadrupole_coupling_size_MHz": 0.177, "highest_NQR_line_MHz": 0.135}, "H12": {"Vzz_1e21_V_per_m2": 2.71, "asymmetry": 0.02, "isotope": "2H", "quadrupole_coupling_size_MHz": 0.187, "highest_NQR_line_MHz": 0.141}, "H13": {"Vzz_1e21_V_per_m2": 2.61, "asymmetry": 0.08, "isotope": "2H", "quadrupole_coupling_size_MHz": 0.181, "highest_NQR_line_MHz": 0.139}, "H14": {"Vzz_1e21_V_per_m2": 2.73, "asymmetry": 0.02, "isotope": "2H", "quadrupole_coupling_size_MHz": 0.189, "highest_NQR_line_MHz": 0.143}, "H15": {"Vzz_1e21_V_per_m2": 2.75, "asymmetry": 0.02, "isotope": "2H", "quadrupole_coupling_size_MHz": 0.19, "highest_NQR_line_MHz": 0.144}, "H16": {"Vzz_1e21_V_per_m2": 2.86, "asymmetry": 0.05, "isotope": "2H", "quadrupole_coupling_size_MHz": 0.198, "highest_NQR_line_MHz": 0.151}, "H17": {"Vzz_1e21_V_per_m2": 2.74, "asymmetry": 0.02, "isotope": "2H", "quadrupole_coupling_size_MHz": 0.19, "highest_NQR_line_MHz": 0.143}, "H18": {"Vzz_1e21_V_per_m2": 2.78, "asymmetry": 0.01, "isotope": "2H", "quadrupole_coupling_size_MHz": 0.192, "highest_NQR_line_MHz": 0.145}, "O1": {"Vzz_1e21_V_per_m2": -21.7, "asymmetry": 0.75, "isotope": "17O", "quadrupole_coupling_size_MHz": 13.4, "highest_NQR_line_MHz": 3.71}, "O2": {"Vzz_1e21_V_per_m2": -22.1, "asymmetry": 0.7, "isotope": "17O", "quadrupole_coupling_size_MHz": 13.7, "highest_NQR_line_MHz": 3.8}, "N1": {"Vzz_1e21_V_per_m2": -5.7, "asymmetry": 0.12, "Vzz_axis": "at 88° to its shortest bond (to C)", "isotope": "14N", "quadrupole_coupling_size_MHz": 2.82, "highest_NQR_line_MHz": 2.2}, "N2": {"Vzz_1e21_V_per_m2": -11.2, "asymmetry": 0.06, "Vzz_axis": "at 73° to its shortest bond (to C)", "isotope": "14N", "quadrupole_coupling_size_MHz": 5.55, "highest_NQR_line_MHz": 4.24}, "N3": {"Vzz_1e21_V_per_m2": -2.51, "asymmetry": 0.17, "Vzz_axis": "at 61° to its shortest bond (to O)", "isotope": "14N", "quadrupole_coupling_size_MHz": 1.24, "highest_NQR_line_MHz": 0.982}, "N4": {"Vzz_1e21_V_per_m2": -7.4, "asymmetry": 0.21, "Vzz_axis": "at 49° to its shortest bond (to C)", "isotope": "14N", "quadrupole_coupling_size_MHz": 3.66, "highest_NQR_line_MHz": 2.93}}}, "ground_state": {"method": "r²SCAN+rVV10", "program": "dft", "energy_above_hull_meV_per_atom": 245, "magnetic_order": "none"}, "notes_on_the_results": {"notes": ["By Löwdin's projections, N1's p orbital along the axis of Vzz holds 1.48 electrons, and the two across it 1.19 each on average; N2's p orbital along the axis of Vzz holds 1.69 electrons, and the two across it 1.13 each on average; N4's p orbital along the axis of Vzz holds 1.57 electrons, and the two across it 1.19 each on average. These counts move charge from anions to cations, so they compare only between sites with like neighbours, and to about 0.03 electron. In our tests such counts followed large changes of a gradient, but not always those of about 10%.", "Where the asymmetry is near 1, Vzz's sign and axis say little.", "The remaining notes are on the crystal's structure and ground state.", "Its volume ends 8% smaller than in the measured structure from which it began. The calculation leaves out thermal and zero-point expansion.", "In our tests on crystals of molecules, so narrow a gap in r²SCAN+rVV10 was typically 25 to 40% narrower than HSE06's, which may itself be too narrow."]}, "run_times": {"this_property": ["r²SCAN+rVV10 single point with electric field gradients (76 atoms, 72 k-points): 28 s on 16 vCPUs (AMD EPYC).", "r²SCAN+rVV10 single point (76 atoms, 72 k-points): 54 s on 16 vCPUs (Intel Xeon).", "Together these used 22 vCPU-minutes."]}}